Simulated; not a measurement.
{"material": "amorphous Hf₀.₉Si₀.₁O₂ on monolayer MoSe₂", "family": "amorphous insulators on monolayer channels", "design": {"channel": "MoSe2", "host": "Hf", "guest": "Si", "share": 0.1, "nitrogen": 0}, "what": "one periodic stack of amorphous Hf₀.₉Si₀.₁O₂ and monolayer MoSe₂, with two interfaces", "formula": "Hf36Mo12H8O84Se24Si4", "method": "A stack is periodic, with one perfect trigonal prismatic sheet of 12 formula units between the two faces of a film of the insulator. The film was melted and quenched alone by the learned potential PET-MAD, with every mass set to 25 u, and four hydrogens on each face, which extra anions balance (two H₂O in an oxide). Restraints kept it within 21 Å, the anions apart, and each hydrogen on an anion near its face. That potential, with D3's dispersion, laid the sheet on the film and set the stack's height. Then r²SCAN+rVV10 relaxed its atoms for up to about eight steps at Γ, and r²SCAN at one other k-point lined up the sheet and the film's middle by the potentials at their atoms. The insulator's edges are medians over 6 cells of the glass alone, which PET-MAD quenched and r²SCAN relaxed. They are from PBE0 with 1/ε∞ of exact exchange, in one snapshot of PET-MAD's zero-point and 300 K vibrations. The sheet is cut from the 2H crystal, as r²SCAN+rVV10 relaxes that. Its edges are the free sheet's in HSE06, each moved as spin–orbit coupling moves r²SCAN's. The code is our DFT code, but for the crystal, the spin–orbit shifts and the glass's ε∞, which are VASP's.", "check_against_measurements": {"summary": "This method failed its check, against 20 barriers for holes by photoemission on MoS₂ and WS₂ of one or more layers. A change of insulator was 1.31 eV off (root mean square), where 0.5 was allowed and predicting no change gives 1.28. The values were 1.0 eV off, and the worst, one each of TiO₂ and ZnO, 2.5 eV. Three changes of channel on silica were 0.95 eV off, against 0.57. Six conduction edges by internal photoemission were from 0.4 eV too low to 1.4 eV too high. These figures are from before hydrogen was tethered to the anions in the melt. The channel's gap, which the barrier for electrons subtracts, is unchecked, as are the density, the permittivity and the bonds.", "properties": {}}, "caveats": ["The barriers rest on the dipoles of the film's faces, which the potential and the assumed amount of hydrogen set, and the standard errors leave that out. The potential feels no long-range field, and nothing keeps a film unpolarised. So a stack's barriers are for the film's middle, between faces whose own can differ by 2 eV. An insulator that is grown on a sheet may meet it quite differently, and its screening of the sheet's gap isn't included.", "A stack has a gap if r²SCAN gives it over 0.3 eV at its one k-point. The others are averaged in, and the mean is unsound if they are the majority.", "By our own rule, a cell is partly crystallised if its cations' strongest Bragg peak is over half a perfect crystal's. Glassy ones have 0.15 to 0.4 of it, and some lie between.", "The hybrid's gaps of these glasses can miss those of real films by about 2 eV either way. Silica's is 9.9 eV against a measured 8.9 (Afanas'ev and Stesmans, 2000).", "The quick quench leaves defects in some films, such as molecules of water, or silicon with under four anions."], "this_stack": {"electron_barrier_ev": 1.972, "hole_barrier_ev": 2.709, "r2scan_gap_at_one_k_point_ev": 2.004}, "mean_of_all_stacks": {"electron_barrier_ev": 2.058, "hole_barrier_ev": 2.623, "percent_with_a_gap": 100.0}, "partly_crystallised": false, "strongest_bragg_peak_of_the_cations": 0.212, "closest_pair_across_without_hydrogen": {"atoms": "Se–O", "angstrom": 3.1}, "hydrogens_on_no_anion": 0, "oxygens_with_two_or_more_hydrogens": 0, "silicons_with_under_four_anions": 0, "quench_ps": 13.8, "structure_from_learned_potential": {"lattice_angstrom": [[11.46, 0.0, 0.0], [-5.73, 9.924, 0.0], [0.0, 0.0, 26.013]], "sites_fractional": [["Mo", 0.1609, 0.657, 0.0608], ["Se", 0.8283, 0.3238, 0.9966], ["Se", 0.8261, 0.322, 0.1239], ["Mo", 0.3285, 0.9908, 0.06], ["Se", 0.9947, 0.6566, 0.997], ["Se", 0.9942, 0.6571, 0.1242], ["Mo", 0.1618, 0.1575, 0.0601], ["Se", 0.8283, 0.8221, 0.9964], ["Se", 0.8288, 0.8245, 0.1239], ["Mo", 0.328, 0.4896, 0.0607], ["Se", 0.9957, 0.158, 0.9962], ["Se", 0.9942, 0.1557, 0.1238], ["Mo", 0.4947, 0.8228, 0.0597], ["Se", 0.1594, 0.4894, 0.9982], ["Se", 0.1609, 0.49, 0.1243], ["Mo", 0.4945, 0.323, 0.0604], ["Se", 0.1614, 0.9904, 0.9967], ["Se", 0.1622, 0.9909, 0.1235], ["Mo", 0.6623, 0.6568, 0.0608], ["Se", 0.3283, 0.324, 0.9967], ["Se", 0.3282, 0.3232, 0.1241], ["Mo", 0.8292, 0.99, 0.0594], ["Se", 0.4963, 0.6561, 0.9975], ["Se", 0.4949, 0.6572, 0.124], ["Mo", 0.6611, 0.1566, 0.0597], ["Se", 0.3272, 0.8226, 0.9965], ["Se", 0.3291, 0.8246, 0.1237], ["Mo", 0.8281, 0.4897, 0.0606], ["Se", 0.4946, 0.1571, 0.9963], ["Se", 0.4952, 0.1564, 0.1236], ["Mo", 0.995, 0.8236, 0.0604], ["Se", 0.6619, 0.4902, 0.9974], ["Se", 0.661, 0.4892, 0.1242], ["Mo", 0.9934, 0.3223, 0.0608], ["Se", 0.6615, 0.9897, 0.9958], ["Se", 0.6618, 0.9889, 0.1221], ["Hf", 0.0353, 0.0218, 0.3327], ["O", 0.457, 0.547, 0.7883], ["O", 0.5893, 0.1823, 0.5162], ["O", 0.367, 0.445, 0.438], ["O", 0.0399, 0.6362, 0.5879], ["O", 0.5407, 0.781, 0.7368], ["O", 0.4656, 0.6124, 0.5567], ["O", 0.9805, 0.2886, 0.7503], ["O", 0.3057, 0.601, 0.6701], ["O", 0.905, 0.0806, 0.352], ["O", 0.3614, 0.8038, 0.5455], ["O", 0.4579, 0.9006, 0.4252], ["O", 0.7127, 0.6064, 0.3654], ["O", 0.9472, 0.9128, 0.5111], ["O", 0.1088, 0.4145, 0.3917], ["Hf", 0.9184, 0.5261, 0.6441], ["O", 0.3148, 0.0027, 0.3688], ["O", 0.979, 0.037, 0.8034], ["Hf", 0.596, 0.3558, 0.683], ["O", 0.2543, 0.903, 0.6665], ["Hf", 0.6619, 0.9033, 0.6782], ["O", 0.7766, 0.1662, 0.4191], ["Si", 0.8742, 0.5567, 0.4657], ["O", 0.825, 0.8872, 0.7049], ["Hf", 0.3909, 0.173, 0.5298], ["Hf", 0.1235, 0.5917, 0.4016], ["Hf", 0.4414, 0.0496, 0.6449], ["O", 0.8333, 0.58, 0.5277], ["O", 0.1026, 0.25, 0.612], ["Hf", 0.7381, 0.3078, 0.3958], ["Si", 0.8531, 0.08, 0.4112], ["Hf", 0.4313, 0.1397, 0.7671], ["O", 0.3271, 0.5532, 0.902], ["O", 0.9904, 0.1435, 0.4458], ["O", 0.9288, 0.721, 0.6499], ["Hf", 0.3951, 0.7038, 0.605], ["O", 0.3877, 0.1877, 0.6903], ["O", 0.1759, 0.3186, 0.5073], ["Hf", 0.2569, 0.2528, 0.6546], ["Hf", 0.1366, 0.1981, 0.7773], ["O", 0.2756, 0.1818, 0.5858], ["Hf", 0.6021, 0.1133, 0.2917], ["O", 0.0269, 0.9127, 0.3929], ["O", 0.7402, 0.4026, 0.4681], ["O", 0.3707, 0.9279, 0.7635], ["O", 0.7661, 0.7106, 0.8012], ["Hf", 0.5924, 0.56, 0.5899], ["O", 0.5817, 0.1499, 0.707], ["O", 0.9751, 0.3733, 0.6618], ["Hf", 0.4568, 0.5714, 0.7066], ["O", 0.7184, 0.4927, 0.6199], ["O", 0.7884, 0.1091, 0.6508], ["O", 0.2149, 0.6047, 0.7725], ["O", 0.1867, 0.8017, 0.435], ["O", 0.7499, 0.739, 0.5692], ["O", 0.8941, 0.5149, 0.3972], ["Hf", 0.9446, 0.7641, 0.5724], ["O", 0.5657, 0.243, 0.6152], ["Hf", 0.0032, 0.9073, 0.683], ["O", 0.7521, 0.2678, 0.323], ["Hf", 0.3182, 0.5096, 0.5049], ["Hf", 0.6192, 0.5222, 0.798], ["Si", 0.3314, 0.9329, 0.4184], ["O", 0.6035, 0.4604, 0.8683], ["Hf", 0.163, 0.6731, 0.5268], ["O", 0.0268, 0.9608, 0.6062], ["O", 0.2061, 0.1867, 0.3748], ["O", 0.7842, 0.3936, 0.7019], ["O", 0.5451, 0.2431, 0.3876], ["O", 0.9, 0.1082, 0.5475], ["Hf", 0.9224, 0.2392, 0.5991], ["O", 0.2581, 0.3821, 0.7165], ["O", 0.6267, 0.915, 0.5278], ["Hf", 0.0891, 0.9092, 0.4646], ["O", 0.0161, 0.5545, 0.4761], ["O", 0.2831, 0.1596, 0.7931], ["O", 0.936, 0.8387, 0.3047], ["Hf", 0.3039, 0.5455, 0.8269], ["Hf", 0.6975, 0.3691, 0.5478], ["O", 0.0677, 0.6055, 0.6981], ["Hf", 0.1278, 0.465, 0.7155], ["O", 0.2054, 0.1105, 0.2858], ["O", 0.5295, 0.9364, 0.3282], ["Hf", 0.5371, 0.9151, 0.7936], ["O", 0.1146, 0.8259, 0.5286], ["O", 0.1158, 0.1119, 0.7021], ["O", 0.6685, 0.1014, 0.2239], ["O", 0.9125, 0.7095, 0.4452], ["O", 0.6121, 0.5356, 0.716], ["Hf", 0.3839, 0.1976, 0.3431], ["O", 0.4594, 0.4117, 0.3419], ["O", 0.5667, 0.7062, 0.6447], ["Hf", 0.5477, 0.5795, 0.3998], ["Hf", 0.165, 0.295, 0.4234], ["O", 0.1835, 0.3527, 0.8235], ["O", 0.678, 0.9111, 0.8351], ["O", 0.8534, 0.3648, 0.5809], ["Hf", 0.5013, 0.9776, 0.5112], ["O", 0.5256, 0.7247, 0.3737], ["O", 0.3936, 0.0246, 0.5694], ["O", 0.0686, 0.8474, 0.7434], ["O", 0.2039, 0.1044, 0.4918], ["O", 0.6154, 0.6611, 0.4688], ["O", 0.5731, 0.3339, 0.7683], ["O", 0.0604, 0.674, 0.338], ["O", 0.524, 0.3899, 0.5408], ["O", 0.7621, 0.9283, 0.4323], ["O", 0.3642, 0.0255, 0.4702], ["O", 0.2225, 0.5566, 0.5672], ["O", 0.7125, 0.0276, 0.7444], ["Hf", 0.7348, 0.8391, 0.4997], ["O", 0.4447, 0.4327, 0.6446], ["Hf", 0.078, 0.1159, 0.5475], ["O", 0.255, 0.6134, 0.466], ["Hf", 0.8044, 0.2259, 0.7129], ["O", 0.4684, 0.1687, 0.282], ["Hf", 0.8007, 0.893, 0.7875], ["Hf", 0.1953, 0.7903, 0.728], ["O", 0.407, 0.7649, 0.8432], ["O", 0.2969, 0.7178, 0.3622], ["O", 0.5503, 0.097, 0.821], ["O", 0.5031, 0.9043, 0.6402], ["Hf", 0.9092, 0.7124, 0.3631], ["Si", 0.4567, 0.8154, 0.3689], ["H", 0.1379, 0.7428, 0.32], ["H", 0.7616, 0.1348, 0.216], ["H", 0.5356, 0.4487, 0.3187], ["H", 0.2205, 0.072, 0.2555], ["H", 0.6169, 0.4676, 0.9048], ["H", 0.4511, 0.7726, 0.8757], ["H", 0.2989, 0.4698, 0.9199], ["H", 0.6181, 0.1635, 0.843]]}, "structure_after_r2scan": {"lattice_angstrom": [[11.46, 0.0, 0.0], [-5.73, 9.924, 0.0], [0.0, 0.0, 26.013]], "sites_fractional": [["Mo", 0.156, 0.5714, 0.0628], ["Se", 0.8228, 0.2374, 0.9988], ["Se", 0.8235, 0.2386, 0.1252], ["Mo", 0.3227, 0.905, 0.0631], ["Se", 0.9901, 0.572, 0.9986], ["Se", 0.9893, 0.5713, 0.1266], ["Mo", 0.1559, 0.0712, 0.0629], ["Se", 0.8225, 0.7374, 0.9988], ["Se", 0.8228, 0.7381, 0.1268], ["Mo", 0.3233, 0.4043, 0.0632], ["Se", 0.9894, 0.0704, 0.9987], ["Se", 0.9888, 0.0703, 0.1269], ["Mo", 0.4895, 0.738, 0.0629], ["Se", 0.1553, 0.403, 0.9998], ["Se", 0.156, 0.4042, 0.1268], ["Mo", 0.4893, 0.2375, 0.0627], ["Se", 0.1561, 0.9048, 0.9991], ["Se", 0.1557, 0.9046, 0.1269], ["Mo", 0.6564, 0.5711, 0.0631], ["Se", 0.3226, 0.2379, 0.999], ["Se", 0.3231, 0.2374, 0.1269], ["Mo", 0.8223, 0.9041, 0.0626], ["Se", 0.4901, 0.5712, 0.9994], ["Se", 0.4899, 0.5715, 0.127], ["Mo", 0.6552, 0.0703, 0.0625], ["Se", 0.323, 0.7393, 0.9994], ["Se", 0.3227, 0.7379, 0.1269], ["Mo", 0.8232, 0.4055, 0.0623], ["Se", 0.4887, 0.0706, 0.9987], ["Se", 0.4893, 0.0713, 0.1266], ["Mo", 0.9893, 0.7378, 0.0628], ["Se", 0.6557, 0.4046, 0.9988], ["Se", 0.6563, 0.404, 0.1267], ["Mo", 0.9895, 0.2365, 0.0627], ["Se", 0.6554, 0.9038, 0.9986], ["Se", 0.6559, 0.9045, 0.1267], ["Hf", 0.0351, 0.0417, 0.3316], ["O", 0.4591, 0.5759, 0.786], ["O", 0.5903, 0.2059, 0.515], ["O", 0.3689, 0.4647, 0.442], ["O", 0.0386, 0.6598, 0.5853], ["O", 0.5467, 0.8087, 0.7344], ["O", 0.4632, 0.633, 0.5553], ["O", 0.9839, 0.3153, 0.7481], ["O", 0.3101, 0.6289, 0.6684], ["O", 0.9041, 0.0996, 0.3517], ["O", 0.3616, 0.8277, 0.5438], ["O", 0.4614, 0.9202, 0.4276], ["O", 0.7142, 0.6253, 0.3677], ["O", 0.9521, 0.9374, 0.5094], ["O", 0.1147, 0.4346, 0.3916], ["Hf", 0.9214, 0.5511, 0.6425], ["O", 0.3094, 0.0163, 0.3708], ["O", 0.9823, 0.0645, 0.8012], ["Hf", 0.5996, 0.3824, 0.6811], ["O", 0.251, 0.9311, 0.6658], ["Hf", 0.667, 0.9299, 0.6752], ["O", 0.7825, 0.1925, 0.4191], ["Si", 0.8748, 0.5788, 0.4646], ["O", 0.8305, 0.9149, 0.7028], ["Hf", 0.3936, 0.1963, 0.529], ["Hf", 0.1233, 0.6091, 0.4016], ["Hf", 0.4417, 0.0748, 0.6441], ["O", 0.8322, 0.6033, 0.5262], ["O", 0.1047, 0.2726, 0.6111], ["Hf", 0.74, 0.3292, 0.3944], ["Si", 0.8554, 0.1029, 0.4109], ["Hf", 0.4369, 0.1687, 0.7659], ["O", 0.3167, 0.5835, 0.9012], ["O", 0.993, 0.164, 0.445], ["O", 0.9323, 0.7456, 0.6492], ["Hf", 0.3991, 0.7319, 0.6029], ["O", 0.3916, 0.2154, 0.6897], ["O", 0.1681, 0.3367, 0.5083], ["Hf", 0.2613, 0.2793, 0.6531], ["Hf", 0.1406, 0.2248, 0.775], ["O", 0.2782, 0.2034, 0.5852], ["Hf", 0.6054, 0.1284, 0.2929], ["O", 0.026, 0.9339, 0.3921], ["O", 0.7385, 0.4264, 0.466], ["O", 0.3754, 0.9573, 0.7606], ["O", 0.7678, 0.7372, 0.7991], ["Hf", 0.5946, 0.585, 0.5867], ["O", 0.585, 0.178, 0.705], ["O", 0.9797, 0.3992, 0.6594], ["Hf", 0.4608, 0.5995, 0.7046], ["O", 0.7209, 0.5189, 0.6181], ["O", 0.7919, 0.1354, 0.6481], ["O", 0.2169, 0.6302, 0.771], ["O", 0.1886, 0.8174, 0.4379], ["O", 0.7545, 0.7669, 0.5697], ["O", 0.8971, 0.536, 0.3959], ["Hf", 0.947, 0.7883, 0.5718], ["O", 0.5661, 0.2682, 0.6138], ["Hf", 0.0086, 0.9321, 0.6819], ["O", 0.7539, 0.2896, 0.3218], ["Hf", 0.3082, 0.527, 0.5071], ["Hf", 0.6196, 0.5496, 0.7963], ["Si", 0.3324, 0.9482, 0.4197], ["O", 0.5909, 0.4919, 0.867], ["Hf", 0.1637, 0.7004, 0.5245], ["O", 0.03, 0.9842, 0.6053], ["O", 0.2071, 0.2041, 0.3748], ["O", 0.7877, 0.419, 0.6995], ["O", 0.5444, 0.2526, 0.3883], ["O", 0.8989, 0.1257, 0.5475], ["Hf", 0.9267, 0.2648, 0.5966], ["O", 0.261, 0.4082, 0.714], ["O", 0.6251, 0.934, 0.5316], ["Hf", 0.0952, 0.9351, 0.463], ["O", 0.0142, 0.5725, 0.4761], ["O", 0.2882, 0.1888, 0.7913], ["O", 0.9358, 0.8588, 0.3041], ["Hf", 0.3059, 0.5734, 0.8258], ["Hf", 0.699, 0.3934, 0.5462], ["O", 0.0728, 0.6326, 0.6958], ["Hf", 0.1317, 0.492, 0.7134], ["O", 0.2079, 0.1255, 0.2861], ["O", 0.5366, 0.9556, 0.3317], ["Hf", 0.5417, 0.9423, 0.7909], ["O", 0.1173, 0.8531, 0.5281], ["O", 0.1207, 0.1374, 0.7006], ["O", 0.664, 0.0978, 0.227], ["O", 0.9193, 0.7328, 0.4442], ["O", 0.6138, 0.5614, 0.7144], ["Hf", 0.3845, 0.2115, 0.3435], ["O", 0.4622, 0.4266, 0.3463], ["O", 0.5701, 0.7336, 0.6423], ["Hf", 0.5511, 0.5972, 0.4044], ["Hf", 0.1697, 0.3141, 0.4236], ["O", 0.1882, 0.3813, 0.8203], ["O", 0.6825, 0.9395, 0.8321], ["O", 0.8536, 0.3878, 0.5796], ["Hf", 0.5052, 0.0017, 0.5114], ["O", 0.525, 0.7394, 0.3778], ["O", 0.3972, 0.0475, 0.5689], ["O", 0.0693, 0.8699, 0.7435], ["O", 0.2077, 0.1319, 0.4903], ["O", 0.6295, 0.6869, 0.471], ["O", 0.5793, 0.3624, 0.7674], ["O", 0.0664, 0.6993, 0.3387], ["O", 0.5249, 0.4124, 0.5392], ["O", 0.7591, 0.9536, 0.4336], ["O", 0.3615, 0.0428, 0.4707], ["O", 0.2215, 0.5831, 0.5673], ["O", 0.7159, 0.0543, 0.7412], ["Hf", 0.7414, 0.8682, 0.5011], ["O", 0.4484, 0.4594, 0.6421], ["Hf", 0.0797, 0.1377, 0.5468], ["O", 0.2531, 0.6327, 0.4658], ["Hf", 0.8084, 0.2517, 0.7103], ["O", 0.4687, 0.1805, 0.2831], ["Hf", 0.8043, 0.9199, 0.7848], ["Hf", 0.1978, 0.8166, 0.7271], ["O", 0.4102, 0.7939, 0.8405], ["O", 0.3003, 0.7414, 0.3643], ["O", 0.5573, 0.1249, 0.8188], ["O", 0.5042, 0.931, 0.6399], ["Hf", 0.911, 0.7337, 0.3625], ["Si", 0.4606, 0.8339, 0.3717], ["H", 0.1455, 0.7684, 0.3215], ["H", 0.7421, 0.1594, 0.2072], ["H", 0.5396, 0.4668, 0.3236], ["H", 0.2256, 0.0903, 0.2554], ["H", 0.5778, 0.4763, 0.9032], ["H", 0.4461, 0.8021, 0.8748], ["H", 0.2749, 0.5005, 0.9205], ["H", 0.6268, 0.1904, 0.8407]]}, "definitions": "The barrier for holes is the channel's valence edge less the insulator's, and that for electrons is the insulator's conduction edge less the channel's. By our own rule, the glass's valence edge passes over one filled level for every 20 anions, which in oxides usually puts it 0.2 to 0.7 eV under the highest, and with nitrogen can put it further. Its conduction edge passes over up to as many empty levels that are spread over fewer than ten atoms.", "run_times": ["r²SCAN and HSE06 on the channel in our DFT code, 2 runs (3 to 12 atoms): 10 to 58 s each on 16 vCPUs (AMD EPYC).", "melt, quench and vibrations of the glass with PET-MAD, 6 runs (99 atoms): 1,576 to 2,757 s each on 4 vCPUs (AMD EPYC).", "r²SCAN relaxation of the glass in our DFT code, 6 runs (99 atoms): 158 to 299 s each on 16 vCPUs (AMD EPYC, Intel Xeon).", "levels of the glass in our DFT code, once with HSE06 and twice with dielectric-dependent PBE0, 6 runs (99 atoms): 419 to 753 s each on 16 vCPUs (AMD EPYC, Intel Xeon).", "melt and quench of the film with PET-MAD, 16 runs (132 atoms): 830 to 1,833 s each on 4 vCPUs (AMD EPYC, Intel Xeon).", "relaxation of the sheet on the film with PET-MAD and D3, 16 runs (168 atoms): 547 to 897 s each on 4 vCPUs (AMD EPYC).", "r²SCAN+rVV10 relaxation of the stack in our DFT code, 16 runs (168 atoms): 97 to 411 s each on 16 vCPUs (AMD EPYC, Intel Xeon)."]}